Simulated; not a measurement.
{"formula": "ZnV2O6", "space_group": "C2/c", "property": "electric field gradients and quadrupole couplings", "method": {"name": "r²SCAN", "program": "dft", "known_error": "In our tests on 74 crystals, 83 quadrupole couplings of various elements lay typically 10% from the measured ones, and within 25% four times in five, though small ones can be far off."}, "notes": ["The gradients are for atoms at rest. Vzz is the tensor's principal value of largest size. A coupling is the size of eQVzz/h, for the isotope's tabulated quadrupole moment Q (Stone, IAEA, INDC(NDS)-0833, 2021). A site's number counts its element's sites in the structure's order.", "The remaining notes are on the crystal's structure and ground state.", "In our tests on thirteen oxides of pentavalent V, the gap in r²SCAN was from 13% narrower than the measured one to 30% wider, and more often wider."], "caution": "Some of these results are doubtful; see the notes after them.", "values": {"sites": {"Zn": {"Vzz_1e21_V_per_m2": 0.46, "asymmetry": 0.76, "isotope": "67Zn", "quadrupole_coupling_size_MHz": 1.35, "highest_NQR_line_MHz": 0.372}, "V": {"Vzz_1e21_V_per_m2": 4.42, "asymmetry": 0.72, "Vzz_axis": "at 86° to its shortest bond (to O)", "isotope": "51V", "quadrupole_coupling_size_MHz": 5.55, "highest_NQR_line_MHz": 1.12}, "O1": {"Vzz_1e21_V_per_m2": 2.43, "asymmetry": 0.84, "isotope": "17O", "quadrupole_coupling_size_MHz": 1.5, "highest_NQR_line_MHz": 0.408}, "O2": {"Vzz_1e21_V_per_m2": -3.74, "asymmetry": 0.53, "isotope": "17O", "quadrupole_coupling_size_MHz": 2.32, "highest_NQR_line_MHz": 0.662}, "O3": {"Vzz_1e21_V_per_m2": -3.44, "asymmetry": 0.83, "isotope": "17O", "quadrupole_coupling_size_MHz": 2.13, "highest_NQR_line_MHz": 0.58}}}, "structure": {"cell": {"a": 10.151, "b": 8.349, "c": 4.954, "beta": 118.05}, "sites": [["Zn", "4e", 0, 0.2485, 0.25], ["V", "8f", 0.2443, 0.418, 0.0575], ["O", "8f", 0.1332, 0.4293, 0.556], ["O", "8f", 0.1344, 0.0735, 0.5564], ["O", "8f", 0.1382, 0.2491, 0.04]], "relaxed_in": "r²SCAN", "starting_structure": "a calculated one from the Open Quantum Materials Database"}, "ground_state": {"method": "r²SCAN", "program": "dft", "energy_above_hull_meV_per_atom": 51, "magnetic_order": "none"}, "notes_on_the_results": {"notes": ["By Löwdin's projections, V's d orbitals hold 3.21 electrons, and dxy + dx²−y² − (dxz + dyz)/2 − dz² is +0.05, with z along the axis of Vzz. These counts move charge from anions to cations, so they compare only between sites with like neighbours, and to about 0.03 electron. A positive imbalance makes Vzz more positive, but uneven p orbitals, which aren't counted, often outweigh it.", "Where the asymmetry is near 1, Vzz's sign and axis say little.", "The remaining notes are on the crystal's structure and ground state.", "Another structure of this formula, one from the Materials Project in space group C2/m, lies 46 meV per atom below the crystal."]}, "run_times": {"this_property": ["r²SCAN single point with electric field gradients (18 atoms, 245 k-points): 9 s on 16 vCPUs (AMD EPYC).", "r²SCAN single point (18 atoms, 245 k-points): 12 s on 16 vCPUs (AMD EPYC).", "Together these used 5.6 vCPU-minutes."]}}